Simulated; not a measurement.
{"fragment": "HCO", "formula": "CHO", "covered_by": "(Cp)*, 3 in the cell, or 1.8 a nm²", "abbreviations": {"Cp": "cyclopentadienyl, C5H5"}, "face": "Ru(10-15)", "about": "Part of a network of reactions for the thermal atomic layer deposition of Ru on itself. The slab was cut from the crystal at rev-vdW-DF2's lattice (a = 2.711, c = 4.276 Å), and is 7.2 Å thick, with its lowest 50% of atoms held. It has narrow (0001) terraces, between steps of both close-packed sorts. In rev-vdW-DF2's tests of this slab with Cl, CO and an adatom, a finer k-mesh than the energies' moved an energy of adsorption by up to 0.01 eV (0.6%), a wider cell (where the site was the same) by 0.01 eV (0.6%), and more held layers by 0.13 eV (7.0%), where the percentages are of those energies' mean size.", "method": "Plane-wave PAW DFT in our DFT code. rev-vdW-DF2 made the structures and vibrations, from starts that learned potentials proposed, and r²SCAN+rVV10, optB88-vdW and RPBE are single points on those structures. optB88-vdW is close kin to rev-vdW-DF2, so their agreement shows little. RPBE has no dispersion, so it binds large fragments too weakly, to the slab and to each other. A star marks what is adsorbed. Energies are electronic, with no zero-point energy unless they say so. PET-MAD ran with D3 dispersion. The slab is Ru100, with its lowest 50 atoms held, in a cell of 1.69 nm² by 22.5 Å, with a dipole correction. Its k-mesh is 2×2 shifted for structures and 2×2 shifted for energies, which are extrapolated from a Gaussian smearing of 0.2 eV. Each energy had a search for lower electronic states. rev-vdW-DF2's also tested for a magnet, and the other methods have spin only where it found one. In a bond or a structure the slab's atoms are marked (s) and the layer's (l), and z is from the slab's highest atom under the layer alone. Atoms count as bonded within 1.22 times the sum of their covalent radii plus 0.1 Å, and hollows of different stacking aren't told apart. Wavenumbers are with the slab held still, so by the reduced mass the stretch of a bond to one of its atoms is too low, by up to about half where that atom is much the lighter. The layer is held still too, so the stretch of a heavy atom's bond to one of its light atoms can be several times too low. The layer's copies are spectators, and whatever the equation names is added to them. Every structure has that same count, which stay whole on the slab but are arranged anew, and its energy is taken against the layer alone, as its own search arranged it, which needn't be the lowest way. What is added can squeeze the spectators into the rest of a small cell, which can cost more than on a wide face at this coverage. Only a metal atom that is added, bare or in a complex, may bond to spectators, and not if one of its ligands is their like. Any other bond to one counts as another species, and so as another step. Whether such a layer would form, or last at a process's temperature, isn't tested here.", "the_layer_alone_in_rev-vdW-DF2": {"copies_by_their_bonds": {"C to 1 Ru (×4); C to 2 Ru": 2, "C to 1 Ru (×5)": 1}}, "known_errors": ["Against 9 binding energies of H, O and small molecules on Ru, Rh and Ir, derived from measurements, the mean absolute error was 0.33 eV (29% of the mean size) in rev-vdW-DF2, 0.49 (43%) in r²SCAN+rVV10, 0.33 (29%) in optB88-vdW and 0.29 (25%) in RPBE. In rev-vdW-DF2, all of them were too strong. RPBE's error is mostly that of NH₃ and two alkanes, which it binds too weakly or not at all. In rev-vdW-DF2, 7 differences between them of over 0.2 eV (0.61 on average) were 25% off, and 100% had the right sign. So rev-vdW-DF2 missed our pass mark (0.2 eV and 25%, with differences under 50% off and 85% right in sign). Trends between faces are barely tested. No measured case had a halogen, a precursor or a large ligand, or was on Mo or a compound.", "That check is of clean faces. Among spectators only two values were checked, water's binding among O on Ru and CO's barrier to burning among O on Rh (with 0.44 of a layer, against the measured 0.5), and the mean absolute error was 0.18 eV (20% of the mean size) in rev-vdW-DF2, 0.33 (37%) in r²SCAN+rVV10, 0.18 (21%) in optB88-vdW and 0.27 (30%) in RPBE. These are too few for a pass.", "A lower arrangement may exist. A fragment that is no step's reactant has seldom had such a start.", "Of 161 random states and tops on covered faces, a search twice as long from another seed found one lower by over 0.1 eV for 29 (18%), by 1.12 eV at most, and only a higher one for 25. It found one for 1 of the 2 that had none.", "In 14 random cases with no spin in the narrower cells, VASP's r²SCAN+rVV10 gave the saddles' heights over their two ends within 0.008 eV of this program's on average (1.0% of their mean size), and 0.04 eV at worst."], "search": "The learned potential PET-MAD relaxed 66 starts, and then 32 changes to the lowest. Some were set aside, as it bonded to a spectator (5 starts); it broke up (4 starts). Another learned potential relaxed the lowest again. DFT relaxed 4 of the proposed structures.", "reaction": "CH4(g) + H2O(g) → HCO* + 2.5 H2(g)", "its_energy_eV": {"covered": {"rev-vdW-DF2": 0.71, "r²SCAN+rVV10": 0.73, "optB88-vdW": 0.78, "RPBE": 1.71, "range": "1.00 eV, 102% of their mean size (0.07 eV without RPBE)", "signs": "agree"}, "clean": {"rev-vdW-DF2": 0.64, "r²SCAN+rVV10": 0.65, "optB88-vdW": 0.71, "RPBE": 1.53}}, "rise_from_the_clean_face_eV": {"rev-vdW-DF2": 0.07, "r²SCAN+rVV10": 0.08, "optB88-vdW": 0.07, "RPBE": 0.18, "range": "0.11 eV, of values near zero (0.01 eV without RPBE)", "signs": "agree"}, "in_rev-vdW-DF2": {"bonded": "C to 3 Ru; H to 1 Ru; O to 2 Ru", "bonded_on_the_clean_face": "C to 3 Ru; H to 1 Ru; O to 2 Ru", "bonds_to_the_slab_Å": {"C1–Ru(s)": [2.09, 2.09, 2.22], "H2–Ru(s)": [1.84], "O3–Ru(s)": [2.15, 2.23]}, "own_bonds_Å": {"C1–H2": 1.22, "C1–O3": 1.36}, "bader_charge_e": -0.84, "bader_charges_e": {"C1": 0.18, "H2": -0.02, "O3": -1.0}, "work_function_eV": {"the_layer_alone": 3.99, "with_it": 4.01}, "wavenumbers_cm-1": "246 263 351 357 493 559 991 1411 1832", "to_the_nearest_spectators_Å": ["O3–C(l) 3.06", "O3–H(l) 3.35", "C1–H(l) 4.50"], "structure_Å": "C1 0.00 0.00 0.06; H2 -0.86 -0.49 0.77; O3 0.87 0.56 0.94; Ru(s) 0.81 -1.16 -1.48; Ru(s) -0.52 1.29 -1.50; Ru(s) -1.82 -1.00 -0.71; Ru(s) 2.77 -0.04 -0.08; Ru(s) 1.52 2.32 -0.13; C(l) 3.79 0.26 1.80; H(l) 0.37 3.54 2.38; H(l) 1.12 -4.08 1.59"}, "notes": ["Some of the clean face's values are from a cell of another width."], "run_times": ["a search for a fragment's layers with the learned potential PET-MAD (200 atoms): 5,025 s on 16 vCPUs (AMD EPYC).", "anneals by molecular dynamics, and relaxations with a learned potential, and not DFT (130 atoms): 131 s on one shared H100.", "relaxations with a learned potential, and not DFT, 2 runs (130 to 133 atoms): 1 to 2 s each on one shared H100.", "rev-vdW-DF2 relaxation of a slab in our DFT code, 8 runs (130 to 133 atoms): 715 to 1,435 s each on 16 vCPUs (AMD EPYC, Intel Xeon).", "rev-vdW-DF2 single point on a slab in our DFT code, with a search for lower electronic states, 4 runs (130 to 133 atoms): 76 to 1,102 s each on 16 vCPUs (AMD EPYC, Intel Xeon).", "a search for a fragment's poses with the learned potential PET-MAD (103 atoms): 202 s on 16 vCPUs (AMD EPYC).", "a search for a fragment's poses among spectators with the learned potential PET-MAD (133 atoms): 464 s on 16 vCPUs (Intel Xeon).", "r²SCAN+rVV10 single point on a slab in our DFT code, with a search for lower electronic states, 2 runs (130 to 133 atoms): 660 to 1,019 s each on 16 vCPUs (Intel Xeon).", "optB88-vdW single point on a slab in our DFT code, with a search for lower electronic states, 2 runs (130 to 133 atoms): 64 to 98 s each on 16 vCPUs (AMD EPYC).", "RPBE single point on a slab in our DFT code, with a search for lower electronic states, 2 runs (130 to 133 atoms): 57 to 100 s each on 16 vCPUs (AMD EPYC, Intel Xeon).", "rev-vdW-DF2 force constants of an adsorbate by finite differences in our DFT code (133 atoms): 813 s on 16 vCPUs (AMD EPYC)."]}